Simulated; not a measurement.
{"formula": "Ni6Rh5Cu", "space_group": "Cmmm", "property": "orbital make-up of the electronic states", "method": {"name": "r²SCAN, with Löwdin's projections of the states", "program": "our DFT code", "known_error": "In our tests on 61 crystals, our DFT code and VASP agreed within 0.05 eV on a centre and 1 point on a share nine times in ten, but another choice of orbitals often changes a share by 10 to 60% of itself, and typically moves a centre by 0.1 eV, or by 0.3 for an early metal's d and 0.7 for a metal's p."}, "notes": ["Our DFT code projects the states on free atoms' orbitals, made orthogonal by Löwdin's method, and our own script averages over energy, so counts and shares are approximate.", "A shell's centre is the mean energy of the middle 80% of its filled states, over all its element's atoms, and its marks are the means around their 10% and 90% points. Its count includes its share of the bonds, so a formally empty shell has one too.", "Energies are from the Fermi level, and states are counted down to −12 eV. A shell may have gaps between its marks, so its centre is a mean and needn't be a level. Weight in a distant band can pull a mark far out, and the centre too.", "Densities of states are of both spins, and are converged to about 5%, except beside narrow peaks and in dips. Those at the Fermi level are averaged over about 0.1 eV, so beside a steep edge they take in its tail.", "The rest of the states lies in shells that aren't named, such as most elements' outer s, or in no orbital, as between the atoms. Most metals' empty p shells aren't projected on, so their neighbours' counts and shares take in part of that weight.", "The remaining notes are on the crystal's structure and ground state.", "r²SCAN can give a metal moments that are too large, or that the real one lacks, and can choose the wrong order."], "caution": "The crystal's structure or ground state is in some doubt; see the notes after the results.", "structure": {"cell": {"a": 3.678, "b": 11.042, "c": 7.222}, "sites": [["Ni", "4k", 0, 0, 0.2521], ["Ni", "8n", 0, 0.3344, 0.2513], ["Rh", "2b", 0.5, 0, 0], ["Rh", "4i", 0, 0.1673, 0], ["Rh", "4j", 0, 0.1655, 0.5], ["Cu", "2c", 0.5, 0, 0.5]], "relaxed_in": "r²SCAN", "starting_structure": "a calculated one from the Alexandria database"}, "values": {"filled_shells": {"Ni 3d": {"electrons_per_atom": 8.7, "centre_eV": -2.25, "lower_mark_eV": -4.3, "upper_mark_eV": -0.7}, "Rh 4d": {"electrons_per_atom": 8.3, "centre_eV": -3.01, "lower_mark_eV": -5.3, "upper_mark_eV": -0.6}, "Cu 3d": {"electrons_per_atom": 9.7, "centre_eV": -2.8, "lower_mark_eV": -4.4, "upper_mark_eV": -1.3}}, "states_at_the_fermi_level_per_eV_per_atom": 0.79, "mean_states_per_eV_per_atom_in_ranges_from_the_fermi_level": {"−1.5 to 0 eV": 1.63, "−0.3 to 0 eV": 0.95, "0 to 0.3 eV": 0.89, "0 to 1.5 eV": 0.76}, "shares_at_the_fermi_level_percent": {"Ni 3d": 44, "Rh 4d": 43, "Cu 3d": 2, "the rest": 10}, "states_at_the_fermi_level_per_eV_per_atom_of_its_element": {"Ni 3d": 0.7, "Rh 4d": 0.82, "Cu 3d": 0.21}}, "ground_state": {"method": "r²SCAN", "program": "our DFT code", "energy_above_hull_meV_per_atom": 33, "magnetic_order": "ferromagnetic"}, "notes_on_the_results": {"notes": ["Within 1.5 eV of the Fermi level the density of states, per eV and atom and averaged over about 0.1 eV, is highest (2.23) at the lower end of that range. Within 1.5 eV of the Fermi level it is lowest (0.30) at the upper end of that range.", "The remaining notes are on the crystal's structure and ground state.", "The ground state leaves out spin–orbit coupling, which is strong on Rh, and can change or remove the moments, and with them the order and any gap."]}, "run_times": {"this_property": ["Our DFT code, r²SCAN single point with density of states (12 atoms, 500 k-points, 3,249-point k-mesh for the density of states, spin-polarised): 98 s on 16 vCPUs (AMD EPYC)."]}}